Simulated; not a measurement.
{"formula": "Na5H29I2O24", "space_group": "P-1", "property": "surface energy and band edges", "of": {"face": "(1 0 1)", "termination": "3 H, with H at 0.16 Å beneath it as cut"}, "method": {"name": "r²SCAN+rVV10 on a slab, with HSE06 for the band edges that are marked so", "program": "dft", "known_error": "In our tests on ten faces, ionisation energies were on average 0.4 eV off in HSE06 and 0.8 in r²SCAN, and up to 1.1 and 1.7 too low (MgO), and seven faces' affinities 0.3 and 0.4 eV off on average, and up to 0.9 and 1.2; the surface energy is untested."}, "notes": ["The band edges are the crystal's own, and leave out the face's states in the gap.", "Layers, chains or molecules can stay where the learned potential left them, with forces under the limit, so the outer atoms' moves are unsure.", "The slab is bare and stoichiometric. A learned potential (PET-OMat) chose its cut and starting positions, from which r²SCAN+rVV10 relaxed it, with its middle held. A reconstruction may have been missed.", "The values leave out spin–orbit coupling.", "The remaining notes are on the crystal's structure and ground state.", "The gap in r²SCAN+rVV10 is typically 20 to 30% too narrow, by our tests."], "caution": "Some of these results are doubtful; see the notes after them.", "structure": {"cell": {"a": 8.915, "b": 8.98, "c": 8.599, "alpha": 122.31, "beta": 97.62, "gamma": 95.81}, "sites": [["Na", "1a", 0, 0, 0], ["Na", "2i", 0.1064, 0.6096, 0.8489], ["Na", "2i", 0.3761, 0.3617, 0.6279], ["H", "1c", 0, 0.5, 0], ["H", "2i", -0.0781, 0.6844, 0.6276], ["H", "2i", 0.0433, 0.8227, 0.2141], ["H", "2i", 0.1634, 0.1737, 0.6748], ["H", "2i", 0.0769, 0.8027, 0.646], ["H", "2i", 0.1595, 0.3569, 0.8569], ["H", "2i", 0.1792, 0.5763, 0.1767], ["H", "2i", 0.2038, 0.933, 0.2544], ["H", "2i", 0.2775, 0.3231, 0.2654], ["H", "2i", 0.2533, 0.0944, 0.9203], ["H", "2i", 0.3017, 0.5278, 0.4208], ["H", "2i", 0.3457, 0.0791, 0.0766], ["H", "2i", 0.3966, 0.7431, 0.8099], ["H", "2i", 0.4295, 0.7112, 0.9696], ["H", "2i", 0.4366, 0.7469, 0.2437], ["I", "2i", 0.4056, 0.9532, 0.616], ["O", "2i", 0.0278, 0.7447, 0.7003], ["O", "2i", 0.1445, 0.2941, 0.7169], ["O", "2i", 0.1142, 0.4708, 0.0634], ["O", "2i", 0.107, 0.8687, 0.1598], ["O", "2i", 0.2128, 0.981, 0.6527], ["O", "2i", 0.256, 0.1208, 0.0464], ["O", "2i", 0.2811, 0.4086, 0.4001], ["O", "2i", 0.3813, 0.0329, 0.437], ["O", "2i", 0.3578, 0.7199, 0.4112], ["O", "2i", 0.3667, 0.6562, 0.8423], ["O", "2i", 0.4799, 0.2178, 0.8027], ["O", "2i", 0.476, 0.914, 0.7935]], "relaxed_in": "r²SCAN+rVV10", "starting_structure": "a calculated one from the Materials Project", "slab": {"atoms": 300, "thickness_A": 24.8, "surface_cell": {"a": 8.98, "b": 13.18, "gamma": 106.3}}}, "values": {"surface_energy_J_per_m2": 0.21, "ionisation_energy_eV": 6.26, "electron_affinity_eV": 3.56, "ionisation_energy_hse06_eV": 7.07, "electron_affinity_hse06_eV": 3.18, "gap_at_face_eV": 2.4, "filled_surface_states_above_valence_top_eV": 0.3, "tensile_surface_stress_averaged_over_directions_N_per_m": 0.5, "outer_atoms_move_out_from_slab_middle_A": {"H": {"least": -0.76, "greatest": 0.02}}}, "ground_state": {"method": "r²SCAN+rVV10", "program": "dft", "energy_above_hull_meV_per_atom": 26, "magnetic_order": "none"}, "notes_on_the_results": {"notes": ["Relaxing moves H atoms by up to 2.4 Å, so the values are of a face that has rearranged, and may no longer end as it was cut.", "The cut breaks only long contacts and hydrogen bonds, 1.8 H–O (1.82 Å) and 8.8 H···O (1.74 to 2.05 Å) per nm², for the two new faces together.", "The remaining notes are on the crystal's structure and ground state.", "The crystal's relaxation moved far from the starting structure."]}, "run_times": {"this_property": ["The learned potential PET-OMat, first guess at the structure, which DFT may not use (60 atoms): 28 s on 4 vCPUs (AMD EPYC).", "The learned potential PET-OMat, screening and relaxations of candidate slabs, 5 runs: from 5.3 min (at most 128 atoms, 1 face) to 18 min (at most 200 atoms, 5 faces) on 16 vCPUs (AMD EPYC), summing to 51 min.", "r²SCAN+rVV10 relaxation in a fixed cell, 8 runs (4 k-points, cell with vacuum): from 37 s (120 atoms, 11 steps) to 5.2 min (300 atoms, 9 steps) on 16 vCPUs, summing to 20 min.", "r²SCAN+rVV10 single point, 16 runs: from 8 s (60 atoms, 30 k-points) to 11 min (180 atoms, 49 k-points, cell with vacuum) on 16 vCPUs, summing to 29 min.", "r²SCAN+rVV10 single point with band energies, 6 runs: from 13 s (60 atoms, 3×3×3 k-mesh, bands at 1 k-point) to 8.4 min (300 atoms, 6 k-points, bands at 17 k-points, cell with vacuum) on 16 vCPUs (Intel Xeon), summing to 18 min.", "HSE06 single point with band energies (60 atoms, 3×3×3 k-mesh, bands at 1 k-point): 32 s on 32 vCPUs (AMD EPYC).", "HSE06 single point (180 atoms, 2 k-points, cell with vacuum): 2.6 min on 16 vCPUs (Intel Xeon).", "Together these used 32 vCPU-hours.", "These runs were for 5 cuts of its faces together."]}}